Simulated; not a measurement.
{"material": "amorphous Nb₀.₈Ti₀.₂O₂.₄ on monolayer WS₂", "family": "amorphous insulators on monolayer channels", "design": {"channel": "WS2", "host": "Nb", "guest": "Ti", "share": 0.2, "nitrogen": 0}, "what": "one periodic stack of amorphous Nb₀.₈Ti₀.₂O₂.₄ and monolayer WS₂, with two interfaces", "formula": "Nb24Ti6W12H8O76S24", "method": "A stack is periodic, with one perfect trigonal prismatic sheet of 12 formula units between the two faces of a film of the insulator. The film was melted and quenched alone by the learned potential PET-MAD, with every mass set to 25 u, and four hydrogens on each face, which extra anions balance (two H₂O in an oxide). Restraints kept it within 21 Å, the anions apart, and each hydrogen on an anion near its face. That potential, with D3's dispersion, laid the sheet on the film and set the stack's height. Then r²SCAN+rVV10 relaxed its atoms for up to about eight steps at Γ, and r²SCAN at one other k-point lined up the sheet and the film's middle by the potentials at their atoms. The insulator's edges are medians over 6 cells of the glass alone, which PET-MAD quenched and r²SCAN relaxed. They are from PBE0 with 1/ε∞ of exact exchange, in one snapshot of PET-MAD's zero-point and 300 K vibrations. The sheet is cut from the 2H crystal, as r²SCAN+rVV10 relaxes that. Its edges are the free sheet's in HSE06, each moved as spin–orbit coupling moves r²SCAN's. The code is our DFT code, but for the crystal, the spin–orbit shifts and the glass's ε∞, which are VASP's.", "check_against_measurements": {"summary": "This method failed its check, against 20 barriers for holes by photoemission on MoS₂ and WS₂ of one or more layers. A change of insulator was 1.31 eV off (root mean square), where 0.5 was allowed and predicting no change gives 1.28. The values were 1.0 eV off, and the worst, one each of TiO₂ and ZnO, 2.5 eV. Three changes of channel on silica were 0.95 eV off, against 0.57. Six conduction edges by internal photoemission were from 0.4 eV too low to 1.4 eV too high. These figures are from before hydrogen was tethered to the anions in the melt. The channel's gap, which the barrier for electrons subtracts, is unchecked, as are the density, the permittivity and the bonds.", "properties": {}}, "caveats": ["The barriers rest on the dipoles of the film's faces, which the potential and the assumed amount of hydrogen set, and the standard errors leave that out. The potential feels no long-range field, and nothing keeps a film unpolarised. So a stack's barriers are for the film's middle, between faces whose own can differ by 2 eV. An insulator that is grown on a sheet may meet it quite differently, and its screening of the sheet's gap isn't included.", "A stack has a gap if r²SCAN gives it over 0.3 eV at its one k-point. The others are averaged in, and the mean is unsound if they are the majority.", "By our own rule, a cell is partly crystallised if its cations' strongest Bragg peak is over half a perfect crystal's. Glassy ones have 0.15 to 0.4 of it, and some lie between.", "The hybrid's gaps of these glasses can miss those of real films by about 2 eV either way. Silica's is 9.9 eV against a measured 8.9 (Afanas'ev and Stesmans, 2000).", "The quick quench leaves defects in some films, such as molecules of water, or silicon with under four anions."], "this_stack": {"electron_barrier_ev": 0.229, "hole_barrier_ev": 2.977, "r2scan_gap_at_one_k_point_ev": 1.71}, "mean_of_all_stacks": {"electron_barrier_ev": -0.095, "hole_barrier_ev": 3.3, "percent_with_a_gap": 100.0}, "partly_crystallised": false, "strongest_bragg_peak_of_the_cations": 0.226, "closest_pair_across_without_hydrogen": {"atoms": "S–O", "angstrom": 3.04}, "hydrogens_on_no_anion": 0, "oxygens_with_two_or_more_hydrogens": 1, "quench_ps": 13.8, "structure_from_learned_potential": {"lattice_angstrom": [[10.97, 0.0, 0.0], [-5.485, 9.5, 0.0], [0.0, 0.0, 26.067]], "sites_fractional": [["W", 0.1768, 0.6572, 0.0559], ["S", 0.8438, 0.3244, 0.9958], ["S", 0.8425, 0.3236, 0.1158], ["W", 0.3431, 0.9901, 0.055], ["S", 0.0104, 0.6578, 0.996], ["S", 0.0104, 0.6575, 0.1161], ["W", 0.1771, 0.1579, 0.0558], ["S", 0.8447, 0.8236, 0.9965], ["S", 0.8434, 0.8244, 0.116], ["W", 0.3433, 0.4903, 0.0561], ["S", 0.0102, 0.1576, 0.9959], ["S", 0.01, 0.1575, 0.1158], ["W", 0.5099, 0.8233, 0.0558], ["S", 0.1773, 0.4909, 0.996], ["S", 0.1769, 0.4912, 0.116], ["W", 0.5103, 0.3243, 0.0553], ["S", 0.1765, 0.9908, 0.9956], ["S", 0.1785, 0.9917, 0.1156], ["W", 0.6772, 0.6572, 0.0559], ["S", 0.3438, 0.3245, 0.9957], ["S", 0.3447, 0.324, 0.1159], ["W", 0.8449, 0.9908, 0.0557], ["S", 0.5103, 0.6569, 0.9962], ["S", 0.5108, 0.6579, 0.1159], ["W", 0.6771, 0.1581, 0.0556], ["S", 0.3439, 0.8234, 0.9956], ["S", 0.3442, 0.8251, 0.1154], ["W", 0.8438, 0.4909, 0.0559], ["S", 0.5106, 0.1575, 0.9953], ["S", 0.5089, 0.1564, 0.114], ["W", 0.0108, 0.8241, 0.0562], ["S", 0.6773, 0.4912, 0.9958], ["S", 0.6763, 0.4902, 0.1156], ["W", 0.0104, 0.3244, 0.0559], ["S", 0.677, 0.9912, 0.9964], ["S", 0.6781, 0.991, 0.1149], ["O", 0.2079, 0.1984, 0.7206], ["O", 0.0053, 0.9029, 0.7023], ["Nb", 0.3651, 0.772, 0.45], ["O", 0.1823, 0.3392, 0.8186], ["O", 0.8435, 0.4263, 0.4021], ["O", 0.6781, 0.3716, 0.8325], ["O", 0.4155, 0.1373, 0.3067], ["O", 0.5967, 0.4893, 0.5586], ["Nb", 0.3307, 0.9165, 0.3131], ["O", 0.628, 0.8466, 0.8016], ["O", 0.7697, 0.9328, 0.457], ["O", 0.0939, 0.0856, 0.2958], ["O", 0.6956, 0.8528, 0.3556], ["O", 0.2198, 0.9799, 0.3612], ["Nb", 0.5115, 0.7036, 0.7296], ["O", 0.8863, 0.3014, 0.5138], ["O", 0.9998, 0.38, 0.6098], ["O", 0.7377, 0.3558, 0.5944], ["Ti", 0.5704, 0.8567, 0.5659], ["O", 0.0569, 0.3289, 0.7191], ["O", 0.7003, 0.8368, 0.6065], ["O", 0.6358, 0.5353, 0.2596], ["O", 0.4682, 0.8766, 0.6178], ["O", 0.2607, 0.941, 0.6837], ["O", 0.5147, 0.9411, 0.3119], ["O", 0.5091, 0.6659, 0.4459], ["O", 0.3264, 0.0439, 0.7813], ["O", 0.5825, 0.2676, 0.217], ["O", 0.2598, 0.8594, 0.4475], ["Nb", 0.6764, 0.0209, 0.7533], ["Nb", 0.3742, 0.9761, 0.628], ["O", 0.7306, 0.8627, 0.7107], ["O", 0.9943, 0.9236, 0.595], ["O", 0.8375, 0.3927, 0.6878], ["O", 0.3583, 0.3222, 0.2848], ["Nb", 0.5111, 0.2155, 0.8092], ["O", 0.5109, 0.8997, 0.408], ["O", 0.5928, 0.4535, 0.6591], ["O", 0.7222, 0.1315, 0.6932], ["O", 0.8181, 0.7062, 0.8404], ["O", 0.736, 0.6335, 0.3802], ["O", 0.4968, 0.8677, 0.7256], ["O", 0.2088, 0.0804, 0.4622], ["Nb", 0.6688, 0.0208, 0.3618], ["O", 0.0706, 0.0344, 0.7925], ["O", 0.5017, 0.1621, 0.6304], ["Nb", 0.7781, 0.6118, 0.3098], ["Nb", 0.9215, 0.2749, 0.67], ["O", 0.8003, 0.6984, 0.6384], ["O", 0.5216, 0.6605, 0.552], ["Nb", 0.8139, 0.1215, 0.4807], ["O", 0.2755, 0.8839, 0.2499], ["O", 0.7315, 0.672, 0.4744], ["O", 0.2271, 0.7311, 0.3445], ["O", 0.3359, 0.3903, 0.4912], ["Ti", 0.6914, 0.772, 0.4218], ["Nb", 0.6198, 0.6176, 0.6149], ["O", 0.5777, 0.6021, 0.7759], ["O", 0.0031, 0.6895, 0.4071], ["Nb", 0.6441, 0.3227, 0.6716], ["Ti", 0.2612, 0.1671, 0.327], ["Nb", 0.1996, 0.237, 0.4518], ["Nb", 0.07, 0.204, 0.7727], ["O", 0.3422, 0.5732, 0.7603], ["O", 0.0133, 0.644, 0.5808], ["O", 0.0158, 0.1877, 0.4667], ["O", 0.8798, 0.7978, 0.2909], ["O", 0.8597, 0.5241, 0.5005], ["O", 0.9045, 0.5486, 0.3003], ["O", 0.2587, 0.9394, 0.5701], ["O", 0.5492, 0.0219, 0.2094], ["O", 0.0265, 0.4256, 0.3431], ["Nb", 0.0606, 0.8269, 0.5603], ["O", 0.657, 0.3875, 0.3306], ["Nb", 0.5312, 0.5352, 0.4988], ["O", 0.6925, 0.0277, 0.5372], ["Ti", 0.094, 0.5857, 0.3811], ["Nb", 0.773, 0.5261, 0.4411], ["O", 0.5569, 0.2564, 0.733], ["O", 0.0179, 0.8344, 0.4931], ["O", 0.207, 0.5865, 0.4323], ["Nb", 0.8685, 0.9052, 0.6594], ["O", 0.9641, 0.918, 0.3895], ["Nb", 0.5326, 0.3306, 0.2748], ["O", 0.8045, 0.9888, 0.2622], ["Nb", 0.9088, 0.9781, 0.3206], ["Nb", 0.0979, 0.8861, 0.4224], ["O", 0.7194, 0.1413, 0.4261], ["Ti", 0.8391, 0.3699, 0.3358], ["Nb", 0.8992, 0.4387, 0.5616], ["O", 0.5846, 0.4115, 0.4555], ["O", 0.7, 0.8396, 0.9008], ["O", 0.7227, 0.1871, 0.3206], ["O", 0.8788, 0.1043, 0.3576], ["O", 0.4425, 0.1342, 0.8753], ["O", 0.4177, 0.324, 0.8032], ["O", 0.8722, 0.116, 0.7801], ["O", 0.6084, 0.1006, 0.7966], ["O", 0.923, 0.0998, 0.6526], ["Nb", 0.6527, 0.723, 0.8423], ["O", 0.421, 0.806, 0.5167], ["O", 0.4906, 0.6262, 0.664], ["O", 0.245, 0.2632, 0.3827], ["O", 0.478, 0.5697, 0.8658], ["Nb", 0.187, 0.0266, 0.7374], ["Ti", 0.3862, 0.4679, 0.8078], ["H", 0.5728, 0.1709, 0.2124], ["H", 0.7693, 0.9133, 0.2376], ["H", 0.4481, 0.9619, 0.2155], ["H", 0.5926, 0.0094, 0.2399], ["H", 0.7371, 0.4725, 0.8319], ["H", 0.9044, 0.781, 0.8261], ["H", 0.6837, 0.9103, 0.916], ["H", 0.3543, 0.0481, 0.8788]]}, "structure_after_r2scan": {"lattice_angstrom": [[10.97, 0.0, 0.0], [-5.485, 9.5, 0.0], [0.0, 0.0, 26.067]], "sites_fractional": [["W", 0.1836, 0.6626, 0.0513], ["S", 0.8506, 0.33, 0.9915], ["S", 0.8507, 0.33, 0.1121], ["W", 0.3507, 0.9962, 0.0511], ["S", 0.0169, 0.6627, 0.9913], ["S", 0.0174, 0.6628, 0.1118], ["W", 0.1844, 0.1632, 0.0513], ["S", 0.8511, 0.829, 0.9914], ["S", 0.851, 0.8298, 0.112], ["W", 0.3507, 0.4963, 0.0516], ["S", 0.0177, 0.1635, 0.9912], ["S", 0.018, 0.163, 0.1117], ["W", 0.5173, 0.8294, 0.0517], ["S", 0.1839, 0.4958, 0.9913], ["S", 0.1838, 0.4963, 0.1118], ["W", 0.5172, 0.3298, 0.0514], ["S", 0.1837, 0.9961, 0.9911], ["S", 0.1845, 0.9966, 0.1115], ["W", 0.6841, 0.663, 0.0518], ["S", 0.351, 0.3302, 0.9911], ["S", 0.3507, 0.3295, 0.1118], ["W", 0.8517, 0.9964, 0.0515], ["S", 0.5174, 0.6628, 0.9916], ["S", 0.5172, 0.663, 0.112], ["W", 0.6843, 0.1639, 0.0519], ["S", 0.3508, 0.8293, 0.9911], ["S", 0.3499, 0.8291, 0.1113], ["W", 0.8504, 0.4963, 0.0517], ["S", 0.5183, 0.1638, 0.9913], ["S", 0.5161, 0.1625, 0.1111], ["W", 0.0175, 0.8295, 0.0516], ["S", 0.6839, 0.4967, 0.9912], ["S", 0.6836, 0.4959, 0.1119], ["W", 0.0172, 0.3296, 0.0516], ["S", 0.6844, 0.9979, 0.9922], ["S", 0.6854, 0.9965, 0.1116], ["O", 0.1964, 0.1975, 0.7204], ["O", 0.9855, 0.9211, 0.7069], ["Nb", 0.3583, 0.7716, 0.4464], ["O", 0.1677, 0.3451, 0.8146], ["O", 0.8655, 0.4347, 0.4018], ["O", 0.6757, 0.393, 0.8398], ["O", 0.4296, 0.1289, 0.3209], ["O", 0.6359, 0.5188, 0.5545], ["Nb", 0.3514, 0.9129, 0.3294], ["O", 0.5957, 0.85, 0.7949], ["O", 0.758, 0.9351, 0.4512], ["O", 0.1056, 0.0625, 0.3016], ["O", 0.6986, 0.8516, 0.3525], ["O", 0.2273, 0.9745, 0.3731], ["Nb", 0.4893, 0.7132, 0.7235], ["O", 0.8804, 0.3019, 0.5133], ["O", 0.9979, 0.3845, 0.6068], ["O", 0.7152, 0.3207, 0.5933], ["Ti", 0.5713, 0.8523, 0.5634], ["O", 0.0454, 0.3236, 0.7166], ["O", 0.7062, 0.8245, 0.5984], ["O", 0.6338, 0.5091, 0.2584], ["O", 0.4686, 0.8597, 0.6157], ["O", 0.2256, 0.9064, 0.6932], ["O", 0.5343, 0.9437, 0.31], ["O", 0.523, 0.6642, 0.4413], ["O", 0.3409, 0.0762, 0.7755], ["O", 0.5788, 0.2273, 0.2247], ["O", 0.2551, 0.8535, 0.4587], ["Nb", 0.6658, 0.0295, 0.7523], ["Nb", 0.3713, 0.9437, 0.6475], ["O", 0.7051, 0.8723, 0.706], ["O", 0.9905, 0.9125, 0.6027], ["O", 0.8381, 0.407, 0.6814], ["O", 0.3638, 0.2985, 0.2874], ["Nb", 0.5152, 0.2406, 0.8112], ["O", 0.4976, 0.9147, 0.4025], ["O", 0.5738, 0.4329, 0.6501], ["O", 0.7153, 0.1491, 0.6931], ["O", 0.7833, 0.6921, 0.8385], ["O", 0.7387, 0.6242, 0.3765], ["O", 0.4747, 0.8844, 0.7158], ["O", 0.2065, 0.0817, 0.4675], ["Nb", 0.6794, 0.0218, 0.3639], ["O", 0.0739, 0.0419, 0.7966], ["O", 0.4813, 0.1319, 0.6485], ["Nb", 0.7792, 0.6012, 0.3064], ["Nb", 0.9154, 0.2759, 0.6661], ["O", 0.7795, 0.694, 0.6527], ["O", 0.5058, 0.6443, 0.552], ["Nb", 0.8152, 0.1244, 0.4812], ["O", 0.2724, 0.8702, 0.2702], ["O", 0.7467, 0.6778, 0.4712], ["O", 0.2456, 0.7291, 0.3652], ["O", 0.3462, 0.391, 0.4931], ["Ti", 0.7083, 0.7747, 0.418], ["Nb", 0.6166, 0.6103, 0.6148], ["O", 0.5575, 0.6128, 0.7709], ["O", 0.0054, 0.6885, 0.414], ["Nb", 0.6421, 0.3186, 0.6727], ["Ti", 0.2702, 0.1561, 0.3345], ["Nb", 0.2019, 0.2397, 0.4556], ["Nb", 0.0592, 0.2008, 0.7717], ["O", 0.3224, 0.584, 0.7553], ["O", 0.9823, 0.6326, 0.5863], ["O", 0.0154, 0.1853, 0.4704], ["O", 0.8685, 0.7892, 0.2899], ["O", 0.8594, 0.5183, 0.5], ["O", 0.9105, 0.5444, 0.2965], ["O", 0.2587, 0.9141, 0.5875], ["O", 0.5217, 0.9806, 0.2116], ["O", 0.0431, 0.4317, 0.3454], ["Nb", 0.0645, 0.8222, 0.5691], ["O", 0.6693, 0.381, 0.3332], ["Nb", 0.5387, 0.5453, 0.4969], ["O", 0.6993, 0.0284, 0.5381], ["Ti", 0.0896, 0.5714, 0.3925], ["Nb", 0.7773, 0.5251, 0.4401], ["O", 0.5814, 0.2975, 0.7387], ["O", 0.0272, 0.839, 0.5014], ["O", 0.2002, 0.5717, 0.4438], ["Nb", 0.8532, 0.9049, 0.66], ["O", 0.955, 0.9018, 0.3933], ["Nb", 0.539, 0.3083, 0.2786], ["O", 0.8359, 0.0115, 0.2608], ["Nb", 0.9146, 0.9738, 0.3197], ["Nb", 0.0934, 0.8839, 0.4295], ["O", 0.7246, 0.1488, 0.4258], ["Ti", 0.8562, 0.3733, 0.3349], ["Nb", 0.8803, 0.4294, 0.5631], ["O", 0.5896, 0.4145, 0.4548], ["O", 0.6965, 0.8627, 0.89], ["O", 0.7425, 0.1881, 0.3222], ["O", 0.8909, 0.0985, 0.36], ["O", 0.438, 0.1361, 0.8724], ["O", 0.4139, 0.3419, 0.8055], ["O", 0.8584, 0.1072, 0.7775], ["O", 0.6062, 0.1174, 0.7948], ["O", 0.901, 0.1001, 0.6465], ["Nb", 0.6307, 0.7306, 0.8375], ["O", 0.444, 0.8096, 0.5087], ["O", 0.4804, 0.6248, 0.6619], ["O", 0.246, 0.2585, 0.3863], ["O", 0.4558, 0.586, 0.8613], ["Nb", 0.1806, 0.0279, 0.7397], ["Ti", 0.3708, 0.479, 0.8034], ["H", 0.559, 0.1257, 0.2157], ["H", 0.8091, 0.9629, 0.2284], ["H", 0.4204, 0.9297, 0.2179], ["H", 0.5577, 0.9691, 0.2448], ["H", 0.7302, 0.4948, 0.8369], ["H", 0.8804, 0.7661, 0.8381], ["H", 0.7144, 0.9454, 0.9093], ["H", 0.3717, 0.0378, 0.877]]}, "definitions": "The barrier for holes is the channel's valence edge less the insulator's, and that for electrons is the insulator's conduction edge less the channel's. By our own rule, the glass's valence edge passes over one filled level for every 20 anions, which in oxides usually puts it 0.2 to 0.7 eV under the highest, and with nitrogen can put it further. Its conduction edge passes over up to as many empty levels that are spread over fewer than ten atoms.", "run_times": ["r²SCAN and HSE06 on the channel in our DFT code, 2 runs (3 to 12 atoms): 22 to 28 s each on 16 vCPUs (AMD EPYC, Intel Xeon).", "melt, quench and vibrations of the glass with PET-MAD, 6 runs (102 atoms): 1,759 to 2,333 s each on 4 vCPUs (AMD EPYC).", "r²SCAN relaxation of the glass in our DFT code, 6 runs (102 atoms): 398 to 823 s each on 16 vCPUs (AMD EPYC).", "levels of the glass in our DFT code, once with HSE06 and twice with dielectric-dependent PBE0, 6 runs (102 atoms): 441 to 710 s each on 16 vCPUs (AMD EPYC).", "melt and quench of the film with PET-MAD, 16 runs (114 atoms): 836 to 2,286 s each on 4 vCPUs (AMD EPYC, Intel Xeon).", "relaxation of the sheet on the film with PET-MAD and D3, 16 runs (150 atoms): 235 to 990 s each on 4 vCPUs (AMD EPYC, Intel Xeon).", "r²SCAN+rVV10 relaxation of the stack in our DFT code, 16 runs (150 atoms): 60 to 110 s each on 16 vCPUs (AMD EPYC)."]}